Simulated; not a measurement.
{"formula": "C16H11F3O", "space_group": "P-1", "property": "relaxed structure and formation energy", "method": {"name": "r²SCAN+rVV10", "program": "dft", "known_error": "On molecular and organic crystals with hydrogen in our tests, none with a Hubbard U, it put 14 formation energies 0.1 eV per atom below their measured enthalpies, and made volumes 5% too small, on average. Its competing phases and elements may have used any of our builds. Put on one zero, their energies agreed within 0.13 meV per atom in nine of ten, but about one magnetic run in fifty ended in another state."}, "notes": ["The hull is built from a list of measured and predicted phases of these elements, in the same method. Most of those were relaxed by a learned potential and then loosely by DFT, which in a few left the potential's cell as it was.", "The formation energy leaves out zero-point energy, which matters with so much hydrogen.", "The cohesive energy is relative to free atoms, and not to free molecules.", "An organic compound can lie far above the hull and still keep, since its bonds change only over high barriers.", "The groups are judged by their atoms' distances, and leave out bonds to metals.", "A label such as C1 counts that element's sites, in the structure's order.", "The formation energy is relative to graphite, H₂ molecules, O₂ molecules and F₂ molecules.", "Our list of phases has no other structure of this formula, so none was compared.", "In a crystal of molecules, the gap in r²SCAN+rVV10 was typically 35 to 45% narrower than by G₀W₀ in our tests."], "values": {"formation_energy_eV_per_atom": -0.246, "energy_above_hull_meV_per_atom": 254, "cohesive_energy_eV_per_atom": 5.23, "band_gap_eV": 2.11, "gap_is_direct": false, "least_direct_gap_eV": 2.21, "density_g_per_cm3": 1.54, "volume_Å3_per_atom": 9.58, "magnetic_order": "none", "covalent_groups_of_non_metals_per_formula_unit": {"C16H11F3O": 1}, "dimensions_of_bonding": 0, "is_polar": false, "nearest_neighbours_Å": {"C–H": 1.08, "C–O": 1.23, "C–F": 1.33, "C–C": 1.35}, "neighbours": {"C1, C2, C9, C11, C12, C13, C14 and C16": "1 H at 1.08 to 1.09 Å and 2 C at 1.35 to 1.47 Å (C–C–C 119 to 125°)", "C3, C4 and C10": "1 F at 1.33 to 1.34 Å and 2 C at 1.37 to 1.39 Å", "C5": "1 O at 1.23 Å and 2 C at 1.47 and 1.49 Å", "C6, C7 and C15": "3 C at 1.40 to 1.50 Å", "C8": "3 H at 1.09 Å and 1 C at 1.50 Å", "H1, H2, H3, H4, H5, H6, H7, H8, H9, H10 and H11": "1 C at 1.08 to 1.09 Å", "O": "1 C at 1.23 Å", "F1, F2 and F3": "1 C at 1.33 to 1.34 Å"}, "lowest_mixture_of_other_formulas": [{"formula": "C", "share_of_atoms": 0.468}, {"formula": "CH4", "space_group": "I-43m", "share_of_atoms": 0.242, "formation_energy_eV_per_atom": -0.258, "structure_is_from": "the Materials Project"}, {"formula": "(H3O)(HF)3F", "space_group": "P-1", "share_of_atoms": 0.177, "formation_energy_eV_per_atom": -1.541, "structure_is_from": "the Materials Project"}, {"formula": "(H3O)(HF)F", "space_group": "P2_1/c", "share_of_atoms": 0.113, "formation_energy_eV_per_atom": -1.46, "structure_is_from": "the Materials Project"}], "energy_above_that_mixture_meV_per_atom": 254}, "structure": {"cell": {"a": 5.242, "b": 7.552, "c": 15.141, "alpha": 94.18, "beta": 96.42, "gamma": 90.24}, "sites": [["C", "2i", -0.0114, 0.1195, 0.1915], ["C", "2i", -0.0044, 0.155, 0.1034], ["C", "2i", 0.0749, 0.5978, 0.359], ["C", "2i", 0.1078, 0.6417, 0.2735], ["C", "2i", 0.1595, 0.1467, 0.3517], ["C", "2i", 0.1837, 0.1813, 0.2574], ["C", "2i", 0.1968, 0.2544, 0.0777], ["C", "2i", 0.2027, 0.2977, 0.9831], ["C", "2i", 0.244, 0.6537, 0.4316], ["C", "2i", 0.3226, 0.7415, 0.2618], ["C", "2i", 0.3521, 0.1831, 0.5072], ["C", "2i", 0.3647, 0.2103, 0.4208], ["C", "2i", 0.3885, 0.2775, 0.2314], ["C", "2i", 0.3932, 0.3139, 0.1432], ["C", "2i", 0.459, 0.7561, 0.4193], ["C", "2i", 0.4969, 0.7994, 0.3331], ["H", "2i", 0.0302, 0.2507, 0.941], ["H", "2i", 0.1585, 0.8931, 0.9467], ["H", "2i", 0.1704, 0.9552, 0.7891], ["H", "2i", 0.1887, 0.1092, 0.5246], ["H", "2i", 0.2077, 0.6155, 0.4966], ["H", "2i", 0.2195, 0.4412, 0.9788], ["H", "2i", 0.3388, 0.1198, 0.6772], ["H", "2i", 0.3685, 0.2385, 0.9547], ["H", "2i", 0.448, 0.6091, 0.8749], ["H", "2i", 0.4543, 0.6734, 0.7206], ["H", "2i", 0.4709, 0.7226, 0.5991], ["O", "2i", 0.0324, 0.9309, 0.6294], ["F", "2i", 0.0615, 0.4142, 0.7952], ["F", "2i", 0.1275, 0.5061, 0.6315], ["F", "2i", 0.3574, 0.7795, 0.1788]], "relaxed_in": "r²SCAN+rVV10", "before_relaxation": {"source": "a measured one from the Crystallography Open Database", "space_group": "P-1", "cell": {"a": 5.514, "b": 7.872, "c": 15.192, "alpha": 94.22, "beta": 95.91, "gamma": 94}, "sites": [["C", "2i", 0.0032, 0.1342, 0.1956], ["C", "2i", 0.0161, 0.1667, 0.1086], ["C", "2i", 0.0826, 0.6083, 0.3578], ["C", "2i", 0.1182, 0.6522, 0.2742], ["C", "2i", 0.1659, 0.1543, 0.3541], ["C", "2i", 0.1914, 0.1893, 0.2606], ["C", "2i", 0.2168, 0.2567, 0.0829], ["C", "2i", 0.2284, 0.2954, 0.9877], ["C", "2i", 0.247, 0.66, 0.4295], ["C", "2i", 0.327, 0.7488, 0.2634], ["C", "2i", 0.3555, 0.1847, 0.5076], ["C", "2i", 0.3649, 0.2143, 0.4239], ["C", "2i", 0.3935, 0.279, 0.2349], ["C", "2i", 0.404, 0.3115, 0.1476], ["C", "2i", 0.4593, 0.759, 0.4184], ["C", "2i", 0.4969, 0.8026, 0.3334], ["H", "2i", 0.0715, 0.2581, 0.953], ["H", "2i", 0.1159, 0.8736, 0.9347], ["H", "2i", 0.1381, 0.9274, 0.7887], ["H", "2i", 0.2141, 0.1203, 0.5212], ["H", "2i", 0.2172, 0.6286, 0.4868], ["H", "2i", 0.2625, 0.4187, 0.9849], ["H", "2i", 0.3593, 0.1302, 0.6758], ["H", "2i", 0.3587, 0.2347, 0.9632], ["H", "2i", 0.4553, 0.6265, 0.8683], ["H", "2i", 0.4736, 0.6814, 0.722], ["H", "2i", 0.4947, 0.7233, 0.5921], ["O", "2i", 0.02, 0.9222, 0.6272], ["F", "2i", 0.0488, 0.4002, 0.7945], ["F", "2i", 0.1219, 0.4903, 0.6324], ["F", "2i", 0.3631, 0.7894, 0.1809]]}}, "measured": ["Measured at 196 K: a = 5.514 Å, b = 7.872 Å, c = 15.192 Å, α = 94.22°, β = 95.91° and γ = 94.00° (Shu et al., CrystEngComm, 2021; COD 7242545). The relaxed volume is 8.9% smaller. In the measured cell, the relaxed fractional coordinates put every atom but H within 0.16 Å of its measured place, and every H within 0.32 Å. A measured place of H is often rough, above all where it was found with X-rays, which hardly see H and put it too near the atom that it is bonded to."], "notes_on_the_results": {"notes": ["DFT reaches this structure both by itself and after a learned potential has taken the relaxation's first steps. No distortion of lower symmetry was looked for, except any that an order of spins or orbitals brings, so the crystal may be unstable against one.", "Its volume ends 9% smaller than in the measured structure from which it began. The calculation leaves out thermal and zero-point expansion.", "The strongest bonds, judged by their lengths, form separate C₁₆H₁₁OF₃ groups, and the shortest contact between those is H–O at 2.17 Å. Between atoms other than H it is C–F at 3.04 Å.", "No moments survive from a start with parallel spins.", "The band gap is indirect, from the zone-boundary point k = (0.5, 0, 0) to the zone-boundary point k = (0, 0, 0.5). The least direct gap lies at the zone-boundary point k = (0, 0, 0.5). Here k is in the reciprocal axes of the conventional cell."]}, "run_times": {"relaxation_and_ground_state": ["The learned potential PET-MAD, first guess at the structure, which DFT may not use (62 atoms): 45 s on 4 vCPUs (AMD EPYC).", "r²SCAN+rVV10 single point, 2 runs (62 atoms, 16 k-points, spin-polarised): 22 to 30 s each on 16 vCPUs (Intel Xeon).", "r²SCAN+rVV10 relaxation, 5 runs (62 atoms): from 11 s (12 k-points, 2 steps) to 46 s (16 k-points, 14 steps) on 16 vCPUs (Intel Xeon), summing to 2.2 min.", "r²SCAN+rVV10 single point with band energies, 2 runs (62 atoms, 18 k-points): 14 s (bands at 14 k-points) and 30 s (bands at 70 k-points) on 16 vCPUs (Intel Xeon).", "Together these used 64 vCPU-minutes."]}}